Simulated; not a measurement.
{"material": "amorphous SiO₂/largely crystalline HfO₂ with an oxide layer of 75% Ge and 25% Ti", "family": "dipole layers between amorphous silica and largely crystalline hafnia", "design": {"dopant": "Ge", "codopant": "Ti", "share": 25}, "added_cations_1e14_per_cm2": {"Ge": 5.44, "Ti": 1.81}, "method": "Learned potentials made this structure. NEP89 quenched the two films, and PET-MAD relaxed them, and then, with every mass set to 25 u, melted the middle of the stack at 5000 K, held it at 3200 K for 4.5 ps, cooled it to 1400 K in 9 ps and then to 100 K, and relaxed it. r²SCAN at 500 eV (PAW, Γ point, dipole correction) then relaxed it for up to 12 steps, towards 0.12 eV/Å. Atoms tagged 0 stayed where the potentials put them, and those tagged 2 moved as one body. The undoped stacks' and crystalline oxides' values were calculated beforehand in the DFT code, with the same PAW files. A threshold shift is the vacuum step of a blank, which is the same stack with a layer of HfO₂, less this stack's.", "check_against_measurements": "This method missed its check: for six elements, differences between mean shifts were 0.32 V off, where 0.25 was allowed and predicting no change gives 0.44. That supports a large change's direction, and not its size. The other quantities are unchecked. No measured shift was compared for Ge. Measured with Ti alone, in other stacks: about +0.25 V for 1 nm of its oxide (Maeng et al., Applied Physics Letters 96, 082905, 2010).", "limits": "There is no silicon channel, gate metal or fixed charge, and the layer was put at the interface by hand. The potentials have no explicit long-range electrostatics. PET-MAD's energies favour large dipoles more than r²SCAN's do, so it probably exaggerates differences between layers. The slab's free faces can set its gap. The melt's height is fixed by an assumed volume for each oxide, which the added thickness mostly repeats.", "note": "This is one small glass. Its step scatters from glass to glass by 0.6 to 1.2 V, depending on the layer, so only the mean of many is a prediction. A state's shares are as the DFT code divides it among the atoms, and another division would give other shares.", "zero_of_the_shifts": "The blank only adds HfO₂ to HfO₂, which should shift nothing, yet its vacuum step lies 0.26 ± 0.05 V from that of the stack with no layer, for an unknown cause. So the zero of these shifts is unsure by about that much, and those from the blank were mostly more negative than the measured ones. This layer's mean shift is negative from the blank and positive from the stack with no layer, so the calculation doesn't show which way it moves a threshold.", "threshold_shift_of_all_cells_V": {"mean": -0.03, "standard_error": 0.064, "cells": 124, "mean_from_the_stack_with_no_layer": 0.237}, "r2SCAN": {"vacuum_step_hafnia_less_silica_eV": -0.691, "slab_gap_eV": 3.371, "highest_filled_state_shares": {"O": 0.94, "Si": 0.0, "Hf": 0.06, "Ti": 0.0, "Ge": 0.0}, "lowest_empty_state_shares": {"O": 0.19, "Si": 0.0, "Hf": 0.03, "Ti": 0.76, "Ge": 0.02}, "threshold_shift_V": -0.692, "largest_force_left_eV_per_angstrom": 0.096, "dopants": {"Ge": {"effective_coordination_number": 3.98, "oxygen_bond_angstrom": 1.75, "share_of_its_oxygens_on_Si": 0.3, "share_of_its_oxygens_on_Hf": 0.4}, "Ti": {"effective_coordination_number": 4.09, "oxygen_bond_angstrom": 1.85, "share_of_its_oxygens_on_Si": 0.12, "share_of_its_oxygens_on_Hf": 0.62}}, "Si_O_Si_bridges": 42, "oxygens_on_one_Si": 11, "O_O_bonds": 0}, "structure_from_the_learned_potentials": {"cell_angstrom": [10.5, 10.5, 29.0], "elements": "O O O O O O O O Si O Si O O O Si O Si O O Si O Si O O Si Si Si O O O Si O O O Si O Si O O O Si O O O O O O O O Si Si Si Si O Si O O O O Si O O Si O Si O Si O O O Si Si Hf O O Hf Hf O O O O Hf O O O O O Hf O Hf O O O O Hf O O Hf O Hf O Hf O O O O O O Hf O O O O Hf Hf Hf O Hf O O Hf O O O Hf O Hf O O O Hf Hf O O Hf O Hf O O O Hf O Hf O O Ti O O Ge Ti O Ge O O O Ge Ge Ge O Ge O O O O O O O O", "tags": "001010101101101100101000000111100101010101101000101000101111001110101011212122221212212111121121211212122211222212112122112122122122112111121211111111111111111111111111", "positions_angstrom": [[5.346, 7.885, 5.431], [6.791, 5.822, 5.831], [8.606, 9.913, 9.845], [0.037, 2.566, 6.647], [5.459, 3.483, 11.526], [3.437, 4.273, 8.065], [9.419, 7.453, 10.136], [1.665, 0.792, 5.678], [4.026, 9.96, 12.572], [7.749, 1.884, 10.3], [1.586, 2.216, 6.441], [7.116, 4.822, 9.65], [0.541, 0.654, 13.291], [2.336, 8.826, 7.177], [8.444, 0.876, 9.214], [3.108, 2.567, 12.41], [7.77, 0.373, 6.279], [4.191, 5.452, 5.807], [7.9, 4.071, 11.916], [1.474, 7.513, 7.653], [3.97, 3.921, 14.707], [8.383, 5.905, 6.101], [7.542, 0.557, 7.875], [5.347, 9.317, 7.627], [9.937, 8.491, 5.89], [5.214, 8.133, 8.742], [2.143, 9.734, 5.816], [2.169, 5.879, 17.944], [4.934, 8.642, 12.49], [1.232, 0.782, 10.719], [0.469, 2.087, 10.139], [5.153, 6.782, 7.826], [8.458, 3.424, 7.966], [1.551, 3.228, 9.725], [2.932, 2.97, 8.88], [4.73, 0.699, 11.73], [5.375, 6.476, 6.229], [7.608, 8.45, 11.712], [8.534, 5.994, 7.726], [2.475, 9.613, 12.155], [9.028, 3.075, 6.468], [8.3, 1.612, 12.855], [9.922, 5.046, 9.631], [8.937, 9.77, 5.98], [0.649, 6.222, 11.727], [9.098, 7.178, 5.354], [3.725, 9.862, 5.375], [1.899, 6.135, 6.874], [9.961, 1.467, 9.0], [8.52, 4.809, 8.836], [6.201, 7.689, 12.075], [2.922, 4.879, 6.635], [5.168, 9.394, 5.998], [10.449, 7.977, 7.345], [8.961, 8.777, 10.914], [0.84, 8.941, 5.112], [5.531, 8.22, 10.212], [10.053, 2.742, 11.295], [10.28, 9.25, 11.765], [9.376, 1.27, 16.875], [6.382, 10.398, 5.565], [2.355, 1.893, 7.827], [1.014, 10.296, 11.982], [4.02, 2.321, 9.837], [8.473, 2.594, 11.598], [8.192, 1.866, 5.771], [4.367, 2.269, 11.429], [2.261, 3.598, 5.843], [1.385, 7.033, 9.227], [8.988, 4.465, 5.616], [0.158, 6.415, 10.205], [6.558, 4.654, 11.187], [3.967, 2.482, 23.463], [4.191, 0.758, 16.775], [2.678, 4.235, 23.833], [3.257, 9.706, 19.914], [1.301, 4.234, 22.363], [0.179, 9.484, 22.067], [7.959, 5.977, 21.873], [7.953, 9.479, 21.872], [8.119, 0.197, 16.972], [3.963, 9.482, 23.464], [9.137, 8.504, 18.642], [5.432, 5.983, 22.066], [5.118, 7.732, 23.884], [7.763, 5.801, 18.078], [2.705, 9.482, 21.881], [5.933, 4.851, 18.279], [10.187, 6.146, 19.128], [0.472, 5.785, 13.684], [10.339, 5.116, 16.791], [7.923, 7.731, 23.825], [5.944, 1.748, 14.736], [4.253, 4.296, 19.549], [1.3, 7.735, 22.365], [4.016, 7.895, 20.175], [2.672, 0.732, 23.835], [2.246, 1.078, 16.986], [6.757, 4.464, 14.479], [3.969, 5.982, 23.461], [9.492, 3.894, 19.949], [6.552, 4.233, 22.358], [4.111, 1.009, 19.736], [10.364, 7.735, 23.888], [5.119, 4.232, 23.886], [2.675, 7.735, 23.837], [0.236, 0.442, 17.234], [6.16, 8.941, 18.175], [9.212, 9.482, 23.456], [2.709, 5.986, 21.88], [0.181, 2.484, 22.067], [5.428, 9.484, 22.068], [6.902, 4.239, 20.047], [9.214, 2.483, 23.457], [3.115, 2.68, 19.85], [9.507, 6.851, 17.284], [5.115, 0.733, 23.888], [0.431, 4.31, 18.503], [7.922, 0.735, 23.821], [10.362, 0.733, 23.885], [0.413, 9.542, 19.004], [2.129, 1.874, 15.215], [7.925, 4.235, 23.834], [7.162, 7.563, 20.316], [6.545, 0.734, 22.356], [7.956, 2.491, 21.873], [7.562, 9.37, 19.557], [0.184, 5.985, 22.072], [10.366, 4.231, 23.887], [9.15, 2.482, 17.92], [1.298, 0.734, 22.363], [9.213, 5.981, 23.459], [1.703, 4.343, 20.209], [1.664, 6.675, 14.965], [6.548, 7.734, 22.355], [1.491, 0.507, 20.265], [3.165, 6.178, 19.728], [8.182, 7.805, 16.035], [1.413, 8.113, 20.12], [2.707, 2.48, 21.881], [8.429, 5.72, 19.954], [5.429, 2.484, 22.068], [8.439, 2.068, 19.848], [4.772, 6.445, 18.387], [3.87, 10.413, 14.12], [5.276, 7.738, 17.112], [3.558, 8.001, 16.552], [0.658, 8.042, 17.146], [2.062, 7.099, 16.609], [7.333, 6.187, 14.792], [9.503, 1.872, 15.378], [9.44, 0.899, 13.936], [6.876, 0.8, 20.19], [6.63, 7.268, 13.641], [1.933, 2.685, 18.161], [2.6, 3.049, 14.028], [5.019, 0.382, 15.327], [7.78, 9.464, 15.74], [2.309, 9.847, 18.149], [5.585, 3.421, 15.201], [5.696, 3.466, 16.948], [6.009, 6.113, 11.578], [8.721, 9.857, 14.334], [6.031, 9.429, 15.528], [9.148, 5.988, 14.337], [1.19, 4.0, 13.762], [6.042, 6.336, 16.242], [9.343, 0.322, 19.703]]}, "structure_after_r2SCAN": {"cell_angstrom": [10.5, 10.5, 29.0], "elements": "O O O O O O O O Si O Si O O O Si O Si O O Si O Si O O Si Si Si O O O Si O O O Si O Si O O O Si O O O O O O O O Si Si Si Si O Si O O O O Si O O Si O Si O Si O O O Si Si Hf O O Hf Hf O O O O Hf O O O O O Hf O Hf O O O O Hf O O Hf O Hf O Hf O O O O O O Hf O O O O Hf Hf Hf O Hf O O Hf O O O Hf O Hf O O O Hf Hf O O Hf O Hf O O O Hf O Hf O O Ti O O Ge Ti O Ge O O O Ge Ge Ge O Ge O O O O O O O O", "tags": "001010101101101100101000000111100101010101101000101000101111001110101011212122221212212111121121211212122211222212112122112122122122112111121211111111111111111111111111", "positions_angstrom": [[5.346, 7.885, 5.431], [6.791, 5.822, 5.831], [8.602, 9.881, 9.893], [0.037, 2.566, 6.647], [5.497, 3.516, 11.519], [3.437, 4.273, 8.065], [9.484, 7.451, 10.191], [1.665, 0.792, 5.678], [4.219, 9.974, 12.606], [7.772, 1.85, 10.331], [1.586, 2.216, 6.441], [7.157, 4.84, 9.707], [0.716, 0.677, 13.296], [2.336, 8.826, 7.177], [8.447, 0.834, 9.234], [3.223, 2.535, 12.465], [7.77, 0.373, 6.279], [4.191, 5.452, 5.807], [7.944, 3.994, 11.971], [1.474, 7.513, 7.653], [4.279, 3.845, 14.748], [8.383, 5.905, 6.101], [7.542, 0.557, 7.875], [5.347, 9.317, 7.627], [9.937, 8.491, 5.89], [5.214, 8.133, 8.742], [2.143, 9.734, 5.816], [2.603, 6.084, 18.078], [5.143, 8.644, 12.621], [1.33, 0.774, 10.703], [0.502, 2.047, 10.135], [5.153, 6.782, 7.826], [8.458, 3.424, 7.966], [1.545, 3.22, 9.712], [2.932, 2.97, 8.88], [4.87, 0.708, 11.716], [5.375, 6.476, 6.229], [7.737, 8.425, 11.828], [8.534, 5.994, 7.726], [2.65, 9.648, 12.2], [9.028, 3.075, 6.468], [8.428, 1.521, 12.88], [9.928, 5.048, 9.636], [8.937, 9.77, 5.98], [0.756, 6.207, 11.739], [9.098, 7.178, 5.354], [3.725, 9.862, 5.375], [1.899, 6.135, 6.874], [9.972, 1.413, 9.016], [8.52, 4.809, 8.836], [6.406, 7.648, 12.348], [2.922, 4.879, 6.635], [5.168, 9.394, 5.998], [10.449, 7.977, 7.345], [9.056, 8.78, 10.971], [0.84, 8.941, 5.112], [5.36, 8.244, 10.228], [10.095, 2.695, 11.298], [10.411, 9.281, 11.761], [9.539, 1.33, 16.942], [6.382, 10.398, 5.565], [2.355, 1.893, 7.827], [1.172, 10.306, 11.993], [4.019, 2.336, 9.855], [8.525, 2.528, 11.632], [8.192, 1.866, 5.771], [4.441, 2.269, 11.43], [2.261, 3.598, 5.843], [1.398, 7.021, 9.222], [8.988, 4.465, 5.616], [0.208, 6.392, 10.229], [6.638, 4.655, 11.252], [4.45, 2.683, 23.602], [4.432, 0.846, 16.79], [3.161, 4.436, 23.972], [3.628, 9.874, 20.012], [1.784, 4.435, 22.502], [0.662, 9.685, 22.206], [8.442, 6.178, 22.012], [8.436, 9.68, 22.011], [8.445, 0.101, 17.018], [4.447, 9.683, 23.603], [9.545, 8.702, 18.762], [5.915, 6.184, 22.205], [5.601, 7.933, 24.024], [8.187, 5.971, 18.25], [3.188, 9.683, 22.02], [6.371, 4.94, 18.365], [10.622, 6.374, 19.29], [0.781, 5.892, 13.748], [10.743, 5.317, 16.944], [8.406, 7.932, 23.964], [6.283, 1.724, 14.879], [4.724, 4.421, 19.68], [1.784, 7.936, 22.504], [4.423, 8.083, 20.254], [3.156, 0.933, 23.974], [2.515, 1.258, 17.106], [7.069, 4.42, 14.638], [4.452, 6.183, 23.6], [9.997, 4.001, 19.886], [7.036, 4.435, 22.497], [4.527, 1.162, 19.817], [10.847, 7.936, 24.028], [5.603, 4.434, 24.025], [3.158, 7.936, 23.976], [0.492, 0.716, 17.403], [6.547, 9.017, 18.27], [9.695, 9.683, 23.595], [3.192, 6.187, 22.019], [0.665, 2.685, 22.206], [5.911, 9.685, 22.207], [7.388, 4.344, 20.174], [9.697, 2.684, 23.596], [3.55, 2.823, 19.977], [9.889, 7.05, 17.45], [5.598, 0.934, 24.027], [1.006, 4.619, 18.626], [8.405, 0.936, 23.96], [10.845, 0.934, 24.024], [0.774, 9.779, 19.178], [2.293, 1.92, 15.284], [8.408, 4.436, 23.973], [7.607, 7.758, 20.45], [7.028, 0.935, 22.495], [8.439, 2.692, 22.012], [7.95, 9.539, 19.668], [0.668, 6.186, 22.211], [10.85, 4.433, 24.026], [8.988, 2.471, 17.921], [1.782, 0.935, 22.502], [9.697, 6.182, 23.598], [2.205, 4.57, 20.36], [1.995, 6.79, 15.039], [7.031, 7.935, 22.494], [1.929, 0.744, 20.402], [3.659, 6.322, 19.871], [8.482, 7.806, 16.141], [1.816, 8.376, 20.263], [3.19, 2.681, 22.02], [8.891, 5.819, 20.09], [5.912, 2.685, 22.207], [8.779, 2.269, 19.92], [5.242, 6.555, 18.552], [4.128, 10.481, 14.146], [5.701, 7.796, 17.229], [3.977, 8.077, 16.656], [1.043, 8.206, 17.187], [2.435, 7.254, 16.675], [7.67, 6.116, 14.958], [9.673, 1.859, 15.408], [9.622, 0.89, 13.967], [7.268, 0.95, 20.339], [6.858, 7.235, 13.871], [2.366, 2.896, 18.27], [2.84, 3.055, 14.101], [5.276, 0.378, 15.385], [8.055, 9.442, 15.765], [2.622, 10.043, 18.258], [5.869, 3.382, 15.349], [5.939, 3.536, 17.085], [6.179, 6.13, 11.733], [8.988, 9.805, 14.35], [6.297, 9.426, 15.596], [9.457, 5.983, 14.414], [1.505, 4.128, 13.861], [6.43, 6.259, 16.448], [9.731, 0.535, 19.84]]}, "run_times": ["melt and quench of 2 cells with the learned potential PET-MAD, 64 runs (168 atoms): 2,478 to 6,967 s each on 4 vCPUs (AMD EPYC, Intel Xeon).", "r²SCAN relaxation, 127 runs (168 atoms): 91 to 1,007 s each on 16 vCPUs (AMD EPYC, Intel Xeon).", "HSE06 single point, 4 runs (168 atoms): 656 to 1,028 s each on 16 vCPUs (AMD EPYC, Intel Xeon)."]}